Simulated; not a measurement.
{"formula": "TlReCl6", "space_group": "R-3", "property": "a calculation that gave no result", "of": {"calculation": "magnetocrystalline anisotropy", "settings": {"functional": "r2SCAN", "self-consistent": false}}, "method": {"name": "magnetocrystalline anisotropy, for the crystal as relaxed in r²SCAN+rVV10", "program": "dft"}, "notes": ["The remaining notes are on the crystal's structure and ground state.", "Without a U, r²SCAN+rVV10 can turn an insulating oxide or halide with moments into a metal.", "The magnetic orders were compared without spin–orbit coupling, which is strong on Re, and can change which is lowest.", "r²SCAN+rVV10 can give a metal moments that are too large, or that the real one lacks, and can choose the wrong order."], "caution": "The crystal's structure or ground state is in some doubt; see the notes after the results.", "structure": {"cell": {"a": 9.135, "c": 8.219}, "sites": [["Tl", "3a", 0, 0, 0], ["Re", "3b", 0, 0, 0.5], ["Cl", "18f", 0.0529, 0.2267, 0.6649]], "relaxed_in": "r²SCAN+rVV10", "starting_structure": "a calculated one, made by putting other elements into a structure from the Materials Project or the Crystallography Open Database and relaxing it with the learned potential PET-OMat"}, "ground_state": {"method": "r²SCAN+rVV10", "program": "dft", "energy_above_hull_meV_per_atom": 9, "magnetic_order": "ferromagnetic"}, "notes_on_the_results": {"notes": ["The anisotropy is not settled, since the spins' response to spin–orbit coupling could not be solved.", "The remaining notes are on the crystal's structure and ground state.", "The crystal's strongest bonds, judged by their lengths, formed chains before its relaxation, and now form a three-dimensional network.", "The Re ions lie on a symmetry axis and, by a rough count from the net moment, may have their d level partly filled. Uniform strains that split it led to no clearly lower state, but no run started from a Jahn–Teller distortion that alternates from ion to ion. So r²SCAN+rVV10 could have missed a gap that needs such a distortion, or an order of the orbitals or charges.", "Spin–orbit coupling takes the ground state's density of states at the Fermi level from 0.58 to 0.45 per eV per atom."]}, "run_times": {"this_calculation": ["r²SCAN single point with force-theorem magnetic anisotropy, stopped by an error (8 atoms, 176 k-points, spin-polarised): 25 s on 16 vCPUs (Intel Xeon)."]}}